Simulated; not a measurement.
{"formula": "KTl2ScCl6", "space_group": "R-3", "property": "relaxed structure and formation energy", "method": {"name": "r²SCAN+rVV10", "program": "our DFT code"}, "notes": ["A learned potential took the relaxation's first steps, and DFT finished it. No distortion of lower symmetry was looked for, except any that an order of spins or orbitals brings, so the crystal may be unstable against one.", "The values with spin–orbit coupling rest on a further run, with no atom moved. All the others leave it out. In our tests on six compounds, our DFT code and VASP differed by 0.01 eV per atom on average in the coupling's effect on the formation energy.", "The hull is built from a list of measured and predicted phases of these elements, in the same method. Most of those were relaxed by a learned potential and then loosely by DFT, which in a few left the potential's cell as it was.", "In our tests the cohesive energies of 22 transition metals missed by 0.4 eV per atom on average, and a compound carries its elements' errors in proportion.", "Without spin–orbit coupling, which lowers free atoms of Tl, Pb, Bi and Po, the cohesive energy is too high.", "The formation energy is relative to bcc K, hcp Tl, hcp Sc (ferromagnetic in r²SCAN+rVV10, unlike the real metal; the moments lower that metal by about 40 meV per Sc atom) and Cl₂ molecules.", "Our list of phases has no other structure of this formula, so none was compared.", "The gap of a halide in r²SCAN+rVV10 is typically 25 to 35% too narrow, by our tests."], "caution": "Some of these results are doubtful; see the notes after them.", "values": {"formation_energy_eV_per_atom": -1.972, "energy_above_hull_meV_per_atom": 26, "cohesive_energy_eV_per_atom": 3.74, "band_gap_eV": 4.06, "gap_is_direct": false, "least_direct_gap_eV": 4.09, "density_g_per_cm3": 4.0, "volume_Å3_per_atom": 29.28, "magnetic_order": "none", "formation_energy_with_spin_orbit_eV_per_atom": -1.935, "band_gap_with_spin_orbit_eV": 3.97, "least_direct_gap_with_spin_orbit_eV": 3.97, "dimensions_of_bonding": 3, "is_polar": false, "nearest_neighbours_Å": {"Sc–Cl": 2.48, "K–Cl": 3.02, "Tl–Cl": 3.2}, "neighbours": {"K": "6 Cl at 3.02 Å [KCl₆ octahedron, angles 78 to 102°]", "Tl": "6 Cl (3 at 3.20 and 3 at 3.26 Å)", "Sc": "6 Cl at 2.48 Å [ScCl₆ octahedron]", "Cl": "1 Sc at 2.48 Å, 1 K at 3.02 Å and 2 Tl at 3.20 and 3.26 Å"}, "lowest_mixture_of_other_formulas": [{"formula": "Tl3ScCl6", "space_group": "P4_2/m", "share_of_atoms": 0.667, "formation_energy_eV_per_atom": -1.779, "structure_is_by_analogy": true}, {"formula": "K3ScCl6", "space_group": "P2_1/c", "share_of_atoms": 0.333, "formation_energy_eV_per_atom": -2.438, "structure_is_from": "the Materials Project"}], "energy_above_that_mixture_meV_per_atom": 26}, "structure": {"cell": {"a": 7.789, "c": 16.716}, "sites": [["K", "3a", 0, 0, 0], ["Tl", "6c", 0, 0, 0.2605], ["Sc", "3b", 0, 0, 0.5], ["Cl", "18f", 0.0482, 0.2805, 0.5862]], "relaxed_in": "r²SCAN+rVV10", "before_relaxation": {"source": "a calculated one from the Alexandria database", "space_group": "R3", "cell": {"a": 7.683, "c": 18.934}, "sites": [["K", "3a", 0, 0, 0], ["Tl", "3a", 0, 0, 0.2188], ["Tl", "3a", 0, 0, 0.7222], ["Sc", "3a", 0, 0, 0.5057], ["Cl", "9b", 0.046, 0.7646, 0.5868], ["Cl", "9b", 0.0971, 0.368, 0.1003]]}}, "notes_on_the_results": {"notes": ["The crystal's relaxation moved far from the starting structure.", "The crystal's relaxation began in space group R3 with 10 atoms in the primitive cell, and ended within 0.03 Å of the higher symmetry of space group R-3.", "Through its 6 Cl, Tl shares a face with 1 Sc, edges with 3 Tl, and corners with 3 Sc. Through its 6 Cl, Sc shares faces with 2 Tl, and corners with 6 Tl. That count leaves out K.", "No moments survive from a start with parallel spins.", "The band gap is indirect, from a point near k = (0, 0, 1.33) to Γ. The least direct gap lies at the zone-boundary point k = (0, 0, 1.5). Here k is in the reciprocal axes of the conventional cell."], "on_the_method": {"known_error": "On compounds with a large volume per atom in our tests, it missed measured formation enthalpies by 0.06 eV per atom and volumes by 1.7% on average. Its competing phases and elements may have used any of our builds. Put on one zero, their energies agreed within 0.13 meV per atom in nine of ten, but about one magnetic run in fifty ended in another state."}}, "run_times": {"relaxation_and_ground_state": ["The learned potential PET-MAD, first guess at the structure, which DFT may not use (10 atoms): 9 s on 4 vCPUs (AMD EPYC).", "Our DFT code, r²SCAN+rVV10 single point, 2 runs (10 atoms, 3×3×3 k-mesh): 10 s and 21 s (spin-polarised) on 4 vCPUs (Intel Xeon).", "Our DFT code, r²SCAN+rVV10 relaxation (10 atoms, 3×3×3 k-mesh, 9 steps): 20 s on 4 vCPUs (Intel Xeon).", "Our DFT code, r²SCAN+rVV10 relaxation, 2 runs (10 atoms, 2 steps): 6 s (162 k-points) and 9 s (50 k-points) on 16 vCPUs.", "Our DFT code, r²SCAN+rVV10 single point with band energies (10 atoms, 50 k-points, bands at 46 k-points): 6 s on 16 vCPUs (Intel Xeon).", "Our DFT code, r²SCAN+rVV10 single point with band energies, 2 runs (10 atoms, 50 k-points): 13 s (bands at 14 k-points) and 15 s (bands at 7 k-points) on 4 vCPUs (Intel Xeon).", "Our DFT code, r²SCAN+rVV10+SOC single point with band energies (10 atoms, 3×3×3 k-mesh, bands at 9 k-points): 6 s on 16 vCPUs (Intel Xeon).", "Together these used 13 vCPU-minutes."]}}